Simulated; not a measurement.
{"formula": "MnTiO3", "space_group": "R-3", "property": "the electronic and static permittivities, Born charges and optical vibrations at Γ", "method": {"name": "the dielectric response, starting from the crystal as relaxed in PBEsol", "program": "our DFT code", "run_in": "PBEsol", "as_run": ["Our DFT code calculated the response to a field and the vibrations at Γ by perturbation theory in PBEsol, for the relaxed crystal, in its magnetic order."], "by_quantity": ["birefringence: PBEsol, of the electrons alone, at long wavelengths; in size", "refractive index: PBEsol, of the electrons alone, at long wavelengths"], "in_general": "Perturbation theory gives the electronic permittivity and, except in most magnets, the Born charges. Where it can't take the ground state's functional, another stands in. Harmonic vibrations give the ions' part. Against measurements, r²SCAN's electronic permittivity was typically 5% off (HSE06's 2%), at worst 31% high or 66% low, and the top frequency 3%. Across 120 crystals, r²SCAN's static permittivity was typically 4% off below 20, and 21% above. Our DFT code gives the electrons' response and force constants. A repeat uses VASP. Our own scripts take slopes where runs give only forces or Berry phases, impose symmetry and sum rules, find the modes, and apply Gonze and Lee's formulas.", "caveats": ["In our tests r²SCAN's ε∞ was 7% above measurement in GaAs, but 29% in Cu₂O, whose band edge has d states."]}, "notes": ["Our DFT code calculated the response to a field and the vibrations at Γ by perturbation theory in PBEsol, for the relaxed crystal, in its magnetic order."], "caution": "Some of these results are doubtful; see the notes after them.", "values": {"electronic_permittivity": 10.03, "static_permittivity": 28.8, "refractive_index": 3.167, "birefringence": 0.075, "lowest_optical_vibration_at_Γ_in_cm⁻¹": 161, "highest_vibration_at_Γ_without_the_longitudinal_shift_in_cm⁻¹": 629, "highest_vibration_at_Γ_with_the_longitudinal_shift_in_cm⁻¹": 653}, "structure": {"cell": {"a": 5.072, "c": 14.081}, "sites": [["Mn", "6c", 0, 0, 0.1436], ["Ti", "6c", 0, 0, 0.3528], ["O", "18f", 0.0168, 0.3706, 0.9212]], "relaxed_in": "PBEsol", "starting_structure": "a measured one from the Crystallography Open Database"}, "notes_on_the_results": {"notes": ["Electronic permittivity ε∞, with the ions held: 10.19 in the plane of a and b and 9.71 along c, with a mean of 10.03. Well below the gap and above the vibrations, the mean gives a refractive index of 3.167, and the birefringence is 0.075, with the lower index for a field along c. In PBEsol, whose gaps are usually too narrow, the least direct gap is only 1.25 eV, so the index and the figures that follow from it may be too large. In our tests r²SCAN's ε∞ was 7% above measurement in GaAs, but 29% in Cu₂O, whose band edge has d states.", "Born charges in e, as means over directions: Mn +2.69, Ti +5.24 (principal values +3.92, +5.90 and +5.90), O −2.64 (principal values −3.91, −2.67 and −1.36).", "Static permittivity, with the ions free and the cell held: 30.7 in the plane of a and b and 25.0 along c, with a mean of 28.8. Of the 18.8 that the ions add to the mean, 7.20 comes from the vibration at 280 cm⁻¹ (kinetic energy 75% O and 20% Ti), 3.69 from that at 215 cm⁻¹ (52% Mn and 46% O) and 3.00 from that at 391 cm⁻¹ (92% O). The lowest vibration that adds 0.1 or more is at 207 cm⁻¹ (57% Mn, 27% Ti and 16% O), and adds 1.21. The polar vibrations' mean frequency, weighted by what each adds and taken over inverse squares, is 282 cm⁻¹.", "Optical vibrations at Γ, without the longitudinal shift, run from 161 to 629 cm⁻¹, and number 27. The lowest one's kinetic energy is 88% Mn and 10% Ti, and the highest one's 95% O. With the field that a long polar wave brings, the highest frequency in any direction is 653 cm⁻¹, and that vibration's kinetic energy is 85% O and 15% Ti."], "on_the_method": {"caveats": ["In PBEsol, whose gaps are usually too narrow, the least direct gap is only 1.25 eV, so the index and the figures that follow from it may be too large."]}}, "run_times": {"this_calculation": ["Our DFT code, PBEsol DFPT Γ-point phonons, permittivity and Born charges with their ground state (10 atoms, 6×6×6 k-mesh, 6×6×6 k-mesh for the field's response in a reduced basis, spin-polarised): 3.1 min on 16 vCPUs (AMD EPYC)."]}}